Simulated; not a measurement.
{"formula": "Y2Ag3BiS6", "space_group": "C2/m", "property": "effective masses", "method": {"name": "r²SCAN without spin–orbit coupling or phonons, as the bare bands' conductivity masses, averaged over each edge's carriers at 300 K", "program": "The DFT code and BoltzTraP2 26.3.1", "known_error": "Without spin–orbit coupling, masses in compounds of Tl, Pb, Bi, Po or At can be far off, and in our tests on two lead chalcogenides were about four times the measured ones or more."}, "notes": ["A carrier's mass is the harmonic mean over directions.", "The distance to the next band is the least at one k-point, among the states within 0.1 eV of the edge.", "Spin–orbit coupling on its heavy atoms can change the masses markedly.", "Coordinates of k are in the reciprocal axes of the conventional cell.", "The remaining notes are on the crystal's structure and ground state.", "r²SCAN puts Cu's and Ag's filled d levels too high, so such a compound's gap is typically 0.6 to 1.1 eV too narrow, and can close.", "With spin–orbit coupling a gap in r²SCAN is usually too narrow, so it needn't be nearer the real one than the gap without."], "values": {"electron_mass_mₑ": 0.51, "electron_masses_by_direction_mₑ": {"along b": 0.21, "at 8° from c": 1.1, "at 8° from the normal to the bc plane": 6.8}, "electron_density_of_states_mass_mₑ": 1.1, "effective_density_of_conduction_states_at_300_K_per_cm3": 3e+19, "conduction_bottom_at": "zone-boundary point k = (0, 0, 0.5)", "distance_to_the_next_conduction_band_eV": 0.55, "hole_mass_mₑ": 0.37, "hole_masses_by_direction_mₑ": {"along b": 0.23, "along c": 0.28, "normal to the bc plane": 21}, "hole_density_of_states_mass_mₑ": 1.3, "effective_density_of_valence_states_at_300_K_per_cm3": 3.9e+19, "valence_top_at": "near k = (0.93, 0.2, −0.49)", "distance_to_the_next_valence_band_eV": 0.48}, "structure": {"cell": {"a": 17.015, "b": 4.011, "c": 7.764, "beta": 100.13}, "sites": [["Ag", "2a", 0, 0, 0], ["Ag", "4i", 0.3302, 0, 0.6794], ["Y", "4i", 0.3328, 0, 0.1698], ["Bi", "2c", 0, 0, 0.5], ["S", "4i", 0.1672, 0, 0.5866], ["S", "4i", 0.1691, 0, 0.0744], ["S", "4i", 0.4981, 0, 0.2437]], "relaxed_in": "r²SCAN", "starting_structure": "a calculated one from the Alexandria database"}, "ground_state": {"method": "r²SCAN", "program": "dft", "energy_above_hull_meV_per_atom": 29, "magnetic_order": "none"}, "run_times": {"this_property": ["r²SCAN single point with band energies, 3 runs (12 atoms, 36 k-points): from 6 s (bands at 1 k-point) to 26 s (bands at 58 k-points) on 4 vCPUs (AMD EPYC), summing to 43 s.", "r²SCAN single point with band energies, 4 runs (12 atoms, 36 k-points): from 12 s (bands at 320 k-points) to 20 s (bands at 257 k-points) on 16 vCPUs (AMD EPYC), summing to 66 s.", "BoltzTraP2, band interpolation and Boltzmann transport (12 atoms, 2 bands, 583 irreducible k-points): 32 s on 4 vCPUs (AMD EPYC).", "Together these used 23 vCPU-minutes."]}}